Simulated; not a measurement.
{"material": "P6₃/mmc BN(0001) on Im-3m Mo(111)", "what": "A dielectric film's permittivity, and the inverse capacitance of its ideal interface, calculated in r²SCAN+rVV10", "check_against_measurements": "The interface capacitance from this method failed its check against measurements, so it is only an ideal, abrupt interface's and shouldn't be taken for a real device's. On six measured capacitors it did worse than guessing, being about 60 m²/F too low for two of amorphous Al₂O₃, for which sapphire stood in, and from 7 too low to 9 too high for the others. The permittivities were far better than guessing, but also missed the bars that were set beforehand: the static one through a few crystals with soft modes, and the electronic one narrowly.", "cell": {"method": "Both lattices are from r²SCAN+rVV10 in VASP, and the electrode is strained to fit the film. This is the pair's smallest fit, whose faces needn't be those that would grow. The learned potential PET-MAD, with D3's dispersion, relaxed 32 placings and chose the endings and how the two lie. r²SCAN+rVV10 in our DFT code then relaxed the stack to 0.01 eV/Å, within any symmetry that it nearly had, and with the electrode's last 3 Å held where that potential left it. The DFT runs have no spin. It wasn't searched for unstable modes, and nothing tests whether the two would react.", "film": {"bulk_lattice_lengths_A": [2.502, 2.502, 6.471], "atoms": 48, "thickness_between_outer_atoms_A": 22.9, "plane_at_the_interface_before_relaxing": "3 B and 3 N"}, "electrode": {"bulk_lattice_lengths_A": [3.149, 3.149, 3.149], "atoms": 11, "thickness_between_outer_atoms_A": 8.8, "plane_at_the_interface_before_relaxing": "1 Mo", "strain_in_the_plane": "−2.7% and −2.7%"}, "shortest_distance_across": "3.39 Å, from the electrode's Mo to the film's B"}, "definitions": "The permittivity is along the film's normal. For a film of thickness t, 1/C per area is t/(ε ε₀) plus this one interface's inverse capacitance, and a capacitor's other interface adds its own. t counts from where the film would begin if all its atoms had the density of its middle, and each Å by which that plane is moved into the film adds 11.29/ε m²/F. A negative value only means that the film acts thinner than t. The added oxide thickness is the same quantity in Å of SiO₂. The electrode's imperfect screening is included. A small part of that, the Fermi level's rise within its bands, was worked out from its levels outside the program. Here t counts from 1.44 Å above the electrode's highest atom. Our DFT code's own output counts t from the input's dielectric_boundary, midway between the two sides, and lacks that small part, so it prints another value.", "with_relaxed_ions": {"method": "r²SCAN+rVV10, on 7×7 k-points with 0.15 eV of Gaussian smearing. A charged sheet over the film draws in 3×10¹² electrons per cm², and the values come from a straight line through the potential's change in the film. The ions relax in its field, at 0 K, with the film free along its normal and in shear but clamped in its plane. Constant forces cancel those that the first relaxation left.", "program": "Our DFT code (PAW, 500 eV)", "known_error": "The permittivity was a median of 4% from measurements at room temperature, on 39 crystals, but four of the five measured above 30 came out 18 to 110% too high. The inverse capacitance failed its check, and in trials on about 40 stacks a thicker film, a tighter relaxation or an electrode's finer k-mesh moved it by up to 0.8 m²/F, but for one that then fell into another structure.", "errors_from_the_lines_bend_and_any_leak_alone": {"permittivity": 0.002, "inverse_capacitance_m2_per_F": 0.02}, "static_permittivity": 3.25, "inverse_interface_capacitance_m2_per_F": -2.9, "added_oxide_thickness_A": -1.0}, "with_frozen_ions": {"method": "r²SCAN+rVV10, on 7×7 k-points with 0.15 eV of Gaussian smearing. A charged sheet over the film draws in 3×10¹² electrons per cm², and the values come from a straight line through the potential's change in the film. The ions are frozen.", "program": "Our DFT code (PAW, 500 eV)", "known_error": "The permittivity was 5% too high on average, against 36 measured crystals. This inverse capacitance wasn't compared with measurements. A k-mesh twice as fine moved it by up to 0.3 m²/F on ten electrodes. VASP repeated it within 0.5 on five of the six stacks that had a value in both codes.", "errors_from_the_lines_bend_and_any_leak_alone": {"permittivity": 0.002, "inverse_capacitance_m2_per_F": 0.03}, "electronic_permittivity": 2.73, "inverse_interface_capacitance_m2_per_F": -0.4, "added_oxide_thickness_A": -0.1}, "bulk_crystal": {"method": "The dielectric response of the film's bulk crystal in r²SCAN+rVV10, along the film's normal, at 0 K and in a fixed cell", "program": "our DFT code", "known_error": "Against measurements, the electronic value was 5% too high on average (41 crystals). The static one was a median of 5% off (43), but up to 60% too high where a mode is soft, and over three times too high in rutile.", "pressure_at_this_lattice_GPa": -0.4, "static_permittivity": 3.34, "electronic_permittivity": 2.77}, "structure": {"about": "As relaxed above. The first 48 atoms are the film's.", "cell_in_the_plane_A": [[0.0, 4.334], [-3.753, -2.167]], "symbols": "B N B N B N B N B N B N B N B N B N B N B N B N B N B N B N B N B N B N B N B N B N B N B N B N Mo Mo Mo Mo Mo Mo Mo Mo Mo Mo Mo", "positions_A": "-2.50 1.45 40.81; -1.25 0.72 40.81; -1.25 0.72 37.52; -2.50 1.45 37.52; -2.50 1.45 34.25; -1.25 0.72 34.25; -1.25 0.72 30.98; -2.50 1.45 30.98; -2.50 1.45 27.71; -1.25 0.72 27.71; -1.25 0.72 24.44; -2.50 1.45 24.44; -2.50 1.45 21.17; -1.25 0.72 21.17; -1.26 0.73 17.89; -2.51 1.45 17.90; -3.76 -0.72 40.81; -2.50 2.89 40.81; -2.50 2.89 37.52; 0.00 1.45 37.52; -3.76 -0.72 34.25; -2.50 -1.44 34.25; -2.50 -1.44 30.98; -3.76 -0.72 30.98; -3.76 -0.72 27.71; -2.50 -1.44 27.71; -2.50 -1.44 24.44; -3.76 -0.72 24.44; -3.76 -0.72 21.17; -2.50 -1.44 21.17; -2.50 -1.44 17.89; 0.00 1.44 17.90; -1.25 3.61 40.81; -3.76 0.72 40.81; 0.00 2.89 37.52; -1.25 3.61 37.52; -1.25 3.61 34.25; 0.00 2.89 34.25; 0.00 2.89 30.98; -1.25 3.61 30.98; -1.25 3.61 27.71; 0.00 2.89 27.71; 0.00 2.89 24.44; -1.25 3.61 24.44; -1.25 -0.72 21.17; -3.76 0.72 21.17; 0.00 2.89 17.89; -1.25 -0.72 17.90; -2.50 0.00 6.00; 0.00 0.00 6.73; -1.25 2.17 7.53; -2.50 0.00 8.52; 0.00 0.00 9.46; -1.25 2.17 10.41; -2.50 0.00 11.36; 0.00 0.00 12.29; -1.25 2.17 13.31; -2.50 0.00 14.06; 0.00 0.00 14.83"}, "run_times": ["structure search with the learned potential PET-MAD and D3 (59 atoms): 156 s on 16 vCPUs (AMD EPYC).", "r²SCAN+rVV10 relaxation of the stack in our DFT code (59 atoms): 180 s on 16 vCPUs (AMD EPYC).", "r²SCAN+rVV10 gating of the stack with frozen ions in our DFT code (59 atoms): 85 s on 16 vCPUs (AMD EPYC).", "r²SCAN+rVV10 gating of the stack with relaxed ions in our DFT code (59 atoms): 238 s on 16 vCPUs (AMD EPYC).", "r²SCAN+rVV10 dielectric response of the bulk crystal in our DFT code (4 atoms): 15 s on 16 vCPUs (AMD EPYC)."]}